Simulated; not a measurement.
{"formula": "Sc4CoIr", "space_group": "C2/c", "property": "altermagnetism and spin splitting", "method": {"name": "r²SCAN", "program": "dft", "known_error": "Its classing of a given order agreed with a second analysis for all 137 antiferromagnets in our tests, so it is as sure as the calculated order and structure."}, "notes": ["The values leave out spin–orbit coupling.", "The remaining notes are on the crystal's structure and ground state.", "r²SCAN puts the magnetic metals Cr, Fe and Co too low in energy beside many of their compounds, so one that has been made can seem unstable, most of all where that element is among its competing phases.", "r²SCAN can give a metal moments that are too large, or that the real one lacks, and can choose the wrong order."], "values": {"is_altermagnet": false, "largest_spin_moment_within_a_sphere_μB": 0.5}, "structure": {"cell": {"a": 8.19, "b": 12.023, "c": 5.627, "beta": 121.64}, "sites": [["Sc", "8f", 0.126, 0.1755, 0.0938], ["Sc", "8f", 0.1994, 0.4381, 0.2784], ["Co", "4e", 0, 0.0018, 0.25], ["Ir", "4e", 0, 0.6391, 0.25]], "relaxed_in": "r²SCAN", "starting_structure": "a calculated one from the Alexandria database"}, "ground_state": {"method": "r²SCAN", "program": "dft", "energy_above_hull_meV_per_atom": 79, "magnetic_order": "antiferromagnetic"}, "notes_on_the_results": {"notes": ["In the calculated order, spins are parallel out to 5.63 Å, and opposed in all of the Co–Co pairs at 6.94 Å and in all at 7.02 Å. The real crystal's pattern can be another.", "It isn't an altermagnet, since a translation takes one spin's atoms to the other's, which makes the two spins' bands the same at every k-point. None of the orders that were searched is one."]}}